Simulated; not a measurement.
{"formula": "Ce3Cu4Sn4", "space_group": "Immm", "property": "orbital make-up of the electronic states", "method": {"name": "r²SCAN, with Löwdin's projections of the states", "program": "our DFT code", "known_error": "In our tests on 61 crystals, our DFT code and VASP agreed within 0.05 eV on a centre and 1 point on a share nine times in ten, but another choice of orbitals often changes a share by 10 to 60% of itself, and typically moves a centre by 0.1 eV, or by 0.3 for an early metal's d and 0.7 for a metal's p."}, "notes": ["Our DFT code projects the states on free atoms' orbitals, made orthogonal by Löwdin's method, and our own script averages over energy, so counts and shares are approximate.", "A shell's centre is the mean energy of the middle 80% of its filled states, over all its element's atoms, and its marks are the means around their 10% and 90% points. Its count includes its share of the bonds, so a formally empty shell has one too.", "Energies are from the Fermi level, and states are counted down to −12 eV, or −17 for Ce 5d, Sn 5s and Sn 5p. A shell may have gaps between its marks, so its centre is a mean and needn't be a level. Weight in a distant band can pull a mark far out, and the centre too.", "Densities of states are of both spins, and are converged to about 5%, except beside narrow peaks and in dips. Those at the Fermi level are averaged over about 0.1 eV, so beside a steep edge they take in its tail.", "The rest of the states lies in shells that aren't named, such as most elements' outer s, or in no orbital, as between the atoms. Most metals' empty p shells aren't projected on, so their neighbours' counts and shares take in part of that weight.", "The d shell of Ce is wide enough to take in part of the neighbours' states, so its weight in the filled states and at the Fermi level can be too high.", "These states are calculated without spin–orbit coupling, which would split Ce 4f and Sn 5p.", "The remaining notes are on the crystal's structure and ground state.", "r²SCAN leaves the 4f electron of trivalent Ce at the Fermi level, which can make an insulator a metal. A partly filled 4f shell has several states in r²SCAN, and a calculation can end in one that is up to 0.1 eV per atom above the lowest.", "r²SCAN can give a metal moments that are too large, or that the real one lacks, and can choose the wrong order."], "caution": "The crystal's structure or ground state is in some doubt; see the notes after the results.", "structure": {"cell": {"a": 4.618, "b": 6.99, "c": 15.083}, "sites": [["Ce", "2a", 0, 0, 0], ["Ce", "4j", 0.5, 0, 0.3651], ["Cu", "8l", 0, 0.3191, 0.3333], ["Sn", "4h", 0, 0.1998, 0.5], ["Sn", "4i", 0, 0, 0.2166]], "relaxed_in": "r²SCAN", "starting_structure": "a calculated one from the Materials Project"}, "values": {"filled_shells": {"Ce 5d": {"electrons_per_atom": 2.3, "centre_eV": -2.21, "lower_mark_eV": -6.6, "upper_mark_eV": -0.4}, "Ce 4f": {"electrons_per_atom": 1.1, "centre_eV": -0.34, "lower_mark_eV": -1.4, "upper_mark_eV": -0.1}, "Cu 3d": {"electrons_per_atom": 9.7, "centre_eV": -2.91, "lower_mark_eV": -3.6, "upper_mark_eV": -2.1}, "Sn 5s": {"electrons_per_atom": 1.4, "centre_eV": -7.49, "lower_mark_eV": -8.8, "upper_mark_eV": -3.6}, "Sn 5p": {"electrons_per_atom": 3.1, "centre_eV": -2.3, "lower_mark_eV": -4.8, "upper_mark_eV": -0.7}}, "states_at_the_fermi_level_per_eV_per_atom": 0.37, "mean_states_per_eV_per_atom_in_ranges_from_the_fermi_level": {"−1.5 to 0 eV": 0.84, "−0.3 to 0 eV": 0.94, "0 to 0.3 eV": 0.25, "0 to 1.5 eV": 1.31}, "shares_at_the_fermi_level_percent": {"Ce 4f": 43, "Ce 5d": 26, "Sn 5p": 19, "Cu 3d": 7, "Sn 5s": 1, "the rest": 4}, "states_at_the_fermi_level_per_eV_per_atom_of_its_element": {"Ce 5d": 0.35, "Ce 4f": 0.59, "Cu 3d": 0.067, "Sn 5s": 0.01, "Sn 5p": 0.19}}, "ground_state": {"method": "r²SCAN", "program": "our DFT code", "energy_above_hull_meV_per_atom": 0, "magnetic_order": "antiferromagnetic", "kind_of_order_is_decided_in_this_method": false}, "notes_on_the_results": {"notes": ["Within 1.5 eV of the Fermi level the density of states, per eV and atom and averaged over about 0.1 eV, is highest (5.06) at the upper end of that range. Within 1.5 eV of the Fermi level it is lowest (0.22) at +0.25 eV.", "The remaining notes are on the crystal's structure and ground state.", "The magnetic order is undecided, since the lowest states are too close to rank with confidence.", "In its magnetic order, a distortion shifts atoms by up to 0.01 Å, which is averaged out in the structure that is given."]}, "run_times": {"this_property": ["Our DFT code, r²SCAN single point with density of states, with its SCF unconverged (22 atoms, 5×5×5 k-mesh, 810-point k-mesh for the density of states, spin-polarised): 7.8 min on 16 vCPUs (AMD EPYC).", "Our DFT code, r²SCAN single point with density of states, with its SCF unconverged (22 atoms, 392 k-points, 810-point k-mesh for the density of states, spin-polarised): 14 min on 32 vCPUs (AMD EPYC).", "Our DFT code, r²SCAN single point with density of states, 2 runs (22 atoms, 810-point k-mesh for the density of states, spin-polarised): 37 min (5×5×5 k-mesh) and 1.7 h (392 k-points) on 32 vCPUs.", "Together these used 84 vCPU-hours."]}}